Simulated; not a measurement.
{"formula": "ZrTiSnO6", "space_group": "P4_2nm", "property": "electronic permittivity and Born charges", "method": {"name": "HSE06 perturbation theory, with the ions held, on the structure from r²SCAN", "program": "dft", "known_error": "In our tests of HSE06 on 19 crystals without moments, the electronic permittivity was typically 2% from the measured one, and at worst 35% too low."}, "notes": ["The indices and the reflectance, at normal incidence, hold well below the gap and above the vibrations, and the polarisability is by Clausius and Mossotti's relation. A single permittivity is a mean over directions, and the single index and the reflectance follow from the mean electronic permittivity. The principal indices are listed lowest first, and the birefringence is their spread.", "Tensors have x along a and y in the plane of a and b, and a Born tensor is that of the atom at its site's listed position, with a row for each direction of the field. An element's sites are numbered in the structure's order.", "The structure's stability wasn't tested in HSE06.", "The values leave out spin–orbit coupling.", "The remaining notes are on the crystal's structure and ground state.", "The gap in r²SCAN is typically 20 to 30% too narrow, by our tests."], "values": {"electronic_permittivity": 4.65, "refractive_index": 2.16, "principal_refractive_indices": [2.114, 2.114, 2.242], "birefringence": 0.128, "reflectance_below_the_gap": 0.134, "electronic_polarisability_Å3_per_formula_unit": 13.9, "electronic_permittivity_tensor": [[4.47, 0, 0], [0, 4.47, 0], [0, 0, 5.03]], "born_charges_e": [{"site": "Zr", "mean": 5.74, "tensor": [[5.44, -0.66, 0], [-0.66, 5.44, 0], [0, 0, 6.33]]}, {"site": "Ti", "mean": 5.91, "tensor": [[5.63, -0.73, 0], [-0.73, 5.63, 0], [0, 0, 6.45]]}, {"site": "Sn", "mean": 4.67, "tensor": [[4.56, -0.49, 0], [-0.49, 4.56, 0], [0, 0, 4.88]]}, {"site": "O1", "mean": -2.73, "tensor": [[-2.65, -1.26, -0.41], [-1.26, -2.65, -0.41], [-0.39, -0.39, -2.88]]}, {"site": "O2", "mean": -2.69, "tensor": [[-2.34, -1.01, 0.22], [-1.01, -2.34, 0.22], [0.22, 0.22, -3.37]]}, {"site": "O3", "mean": -2.74, "tensor": [[-2.82, -1.5, 0.24], [-1.5, -2.82, 0.24], [0.31, 0.31, -2.58]]}]}, "structure": {"cell": {"a": 4.747, "c": 9.418}, "sites": [["Zr", "2a", 0, 0, 0], ["Ti", "2a", 0, 0, 0.3313], ["Sn", "2a", 0, 0, 0.6669], ["O", "4c", 0.1888, 0.1888, 0.4948], ["O", "4c", 0.1922, 0.1922, 0.1763], ["O", "4c", 0.2048, 0.2048, 0.8312]], "relaxed_in": "r²SCAN", "starting_structure": "a calculated one from the Alexandria database"}, "ground_state": {"method": "r²SCAN", "program": "dft", "energy_above_hull_meV_per_atom": 62, "magnetic_order": "none"}, "run_times": {"this_property": ["HSE06 single point (18 atoms, 18 k-points): 11 s on 16 vCPUs (AMD EPYC).", "HSE06 DFPT permittivity and Born charges with their ground state (18 atoms, 18 k-points, further k-points of its own for the field's response): 54 s on 16 vCPUs (Intel Xeon).", "Together these used 17 vCPU-minutes."]}}